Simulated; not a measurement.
{"series": "Nb adatoms on θ-TaN(0001), with different endings", "what_changes": "the surface's ending", "about": "These values are gathered from the members' own records, and the series may have further members that aren't given here. A pair of members is compared in the methods that have both. The methods disagree on it if two put it in opposite orders, each by more than any stated margin, and it's otherwise too close to tell if one is within that margin. Signs are counted likewise. A percentage is null where the mean size is within the margin. Agreement between methods doesn't show that they're right.", "quantities": [{"quantity": "barrier for hopping, in the easiest direction, in eV", "methods_and_checks": ["Plane-wave PAW in the DFT code. Sites and paths were searched on a learned potential that was corrected to each member's first method, and were converged in every semilocal one, while any hybrid's values are single points. A barrier for hopping is the highest saddle on the lowest route that was found from the adatom's lowest site to a copy of it, less that site's energy. On flat faces, mostly of metals, r²SCAN+rVV10's barriers have a median error of 26% against 87 measurements, which misses our mark of 20%. Only 9 of them weren't on metals."], "members": [{"member": "bare θ-TaN(0001), ending in Ta", "note": "Its own record lists a doubt.", "rev-vdW-DF2": 0.142, "r²SCAN+rVV10": 0.165, "RPBE": 0.124}, {"member": "θ-TaN(0001), with a full layer of NH in the places of the next N", "note": "Its own record lists a doubt, and the adatom is only metastable on the surface. Its lowest site has opened a bond of the surface's caps.", "rev-vdW-DF2": 1.961, "r²SCAN+rVV10": 2.063, "RPBE": 1.922}], "agreement": {"margin": 0.02, "all methods": {"on_each_member's_sign": {"agree": 2, "disagree": 0}, "on_each_pair's_order": {"agree": 1, "disagree": 0}}, "r²SCAN+rVV10 against rev-vdW-DF2": {"on_each_member's_sign": {"agree": 2, "disagree": 0}, "on_each_pair's_order": {"agree": 1, "disagree": 0}, "mean_difference": 0.0625, "mean_absolute_difference_as_percent_of_the_mean_size": 5.9, "mean_absolute_difference_in_changes_between_members_as_percent_of_their_mean_size": 4.3}, "RPBE against rev-vdW-DF2": {"on_each_member's_sign": {"agree": 2, "disagree": 0}, "on_each_pair's_order": {"agree": 1, "disagree": 0}, "mean_difference": -0.0285, "mean_absolute_difference_as_percent_of_the_mean_size": 2.7, "mean_absolute_difference_in_changes_between_members_as_percent_of_their_mean_size": 1.2}}}, {"quantity": "adsorption energy, in eV", "methods_and_checks": ["Plane-wave PAW in the DFT code. Sites and paths were searched on a learned potential that was corrected to each member's first method, and were converged in every semilocal one, while any hybrid's values are single points. An adsorption energy is from the clean slab and the free atom, and is negative where the atom binds. Against 26 measured adsorption energies of metal atoms, nearly all on metals, r²SCAN+rVV10's median error is 26% (0.53 eV; always guessing the measured median gives 15%), and it binds too strongly in 21. That misses our mark of 10%."], "members": [{"member": "bare θ-TaN(0001), ending in Ta", "note": "Its own record lists a doubt.", "rev-vdW-DF2": -6.338, "r²SCAN+rVV10": -6.136, "RPBE": -5.602}, {"member": "θ-TaN(0001), with a full layer of NH in the places of the next N", "note": "Its own record lists a doubt, and the adatom is only metastable on the surface. Its lowest site has opened a bond of the surface's caps.", "rev-vdW-DF2": -7.261, "r²SCAN+rVV10": -6.817, "RPBE": -6.27}], "agreement": {"margin": 0.02, "all methods": {"on_each_member's_sign": {"agree": 2, "disagree": 0}, "on_each_pair's_order": {"agree": 1, "disagree": 0}}, "r²SCAN+rVV10 against rev-vdW-DF2": {"on_each_member's_sign": {"agree": 2, "disagree": 0}, "on_each_pair's_order": {"agree": 1, "disagree": 0}, "mean_difference": 0.323, "mean_absolute_difference_as_percent_of_the_mean_size": 4.8, "mean_absolute_difference_in_changes_between_members_as_percent_of_their_mean_size": 26.2}, "RPBE against rev-vdW-DF2": {"on_each_member's_sign": {"agree": 2, "disagree": 0}, "on_each_pair's_order": {"agree": 1, "disagree": 0}, "mean_difference": 0.864, "mean_absolute_difference_as_percent_of_the_mean_size": 12.7, "mean_absolute_difference_in_changes_between_members_as_percent_of_their_mean_size": 27.6}}}]}